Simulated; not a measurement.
{"material": "amorphous Al₅₀Si₅₀ oxynitride with 8% N", "nominal_atomic_percent": {"Al": 18.64, "N": 5.02, "O": 57.71, "Si": 18.64}, "how_its_cells_were_made": "The learned potential PET-MAD-S 1.6 cooled 6 melts of about 102 atoms (starting temperature 3800 to 4200 K) at 85 to 92 K/ps, with its pressure corrected to DFT's, to 45% of their starting temperature, and then to 300 K in a few ps. VASP, in r²SCAN+rVV10 without spin, then relaxed each glass's atoms and volume at 0 K. Springs kept the hot anions from pairing. So fast a quench leaves more disorder than a real glass has, and the composition may really crystallise or unmix.", "cell": "Number 1 of 6. One cell's values scatter about the glass's.", "atoms_in_the_cell": {"Al": 19, "N": 5, "O": 59, "Si": 19}, "structure": {"method": "A learned potential's quench, last relaxed in r²SCAN+rVV10 by our DFT code.", "cubic_cell_side_angstrom": 10.925, "positions_angstrom": {"Al": [[1.45, 7.42, 6.95], [2.7, 8.3, 9.56], [10.62, 8.71, 9.34], [8.19, 0.48, 5.37], [7.59, 5.27, 10.65], [5.81, 9.61, 4.7], [10.35, 5.56, 6.2], [10.38, 5.01, 9.46], [7.11, 2.52, 1.18], [10.7, 7.15, 3.83], [7.58, 0.36, 9.75], [3.52, 5.3, 7.98], [2.65, 5.95, 2.63], [2.46, 4.44, 5.6], [7.77, 8.08, 9.64], [5.39, 9.76, 7.92], [0.2, 2.88, 0.79], [10.62, 6.01, 1.15], [8.57, 2.78, 9.82]], "N": [[0.99, 7.05, 2.29], [2.0, 4.67, 3.85], [10.56, 8.7, 0.37], [3.04, 4.14, 9.37], [5.99, 0.16, 8.98]], "O": [[4.83, 10.21, 6.26], [6.88, 1.37, 4.8], [2.31, 8.57, 0.28], [1.79, 2.61, 0.26], [6.84, 6.5, 9.59], [8.65, 10.76, 6.85], [2.31, 5.86, 6.76], [6.5, 8.4, 8.18], [3.15, 6.6, 9.46], [8.75, 1.36, 8.77], [8.39, 4.21, 8.68], [5.41, 10.21, 3.15], [4.96, 6.21, 7.67], [8.21, 9.75, 10.3], [10.55, 10.36, 8.77], [7.55, 6.14, 7.11], [1.19, 8.11, 8.62], [0.16, 7.19, 5.76], [9.33, 5.68, 10.78], [9.26, 7.78, 8.9], [10.61, 2.91, 4.08], [7.17, 3.58, 10.71], [0.85, 5.59, 10.56], [1.64, 1.91, 8.62], [9.11, 4.33, 6.12], [3.76, 1.43, 9.97], [10.78, 1.29, 6.88], [7.64, 9.84, 4.59], [10.82, 5.46, 7.87], [7.86, 7.91, 0.72], [6.6, 3.71, 6.68], [2.43, 0.48, 6.6], [7.95, 1.38, 0.18], [4.05, 4.17, 6.38], [5.0, 10.61, 0.55], [3.93, 9.63, 9.13], [4.11, 6.67, 3.28], [5.42, 8.03, 5.15], [2.66, 8.69, 6.63], [8.61, 10.01, 2.04], [10.19, 3.3, 10.27], [7.59, 3.03, 2.78], [9.47, 0.47, 4.06], [10.02, 8.75, 3.94], [1.14, 0.84, 3.9], [10.53, 1.58, 1.81], [2.96, 10.0, 4.41], [10.43, 5.43, 4.32], [3.27, 0.61, 2.33], [1.62, 3.06, 6.21], [6.8, 7.35, 3.18], [1.28, 9.76, 2.34], [3.06, 5.41, 1.02], [9.32, 6.66, 2.38], [7.01, 5.56, 1.33], [5.73, 1.66, 2.17], [5.23, 3.18, 4.33], [0.03, 4.34, 1.91], [5.92, 5.52, 4.88]], "Si": [[4.81, 0.24, 2.05], [7.93, 4.54, 7.14], [0.39, 4.28, 3.55], [5.48, 6.85, 4.07], [6.37, 6.74, 8.01], [4.61, 0.09, 9.94], [7.73, 6.78, 2.0], [3.12, 10.07, 6.01], [2.57, 2.56, 9.78], [8.95, 9.82, 3.59], [1.43, 1.72, 7.04], [9.79, 0.44, 7.83], [8.99, 9.15, 0.73], [2.17, 10.75, 3.22], [10.68, 1.47, 3.39], [1.09, 8.51, 1.32], [6.41, 2.35, 3.63], [5.46, 4.17, 5.61], [2.53, 5.38, 10.45]]}}, "density": {"method": "The volume that VASP's r²SCAN+rVV10 gave after the learned potential's quench.", "known_error": "It was 4% from the measured density (root mean square) in 45 oxide glasses and dense films.", "g_per_cm3": 2.62}, "thermal_conductivity": {"method": "Calculated by the harmonic theory of Allen and Feldman, in r²SCAN+rVV10 without spin, by our plane-wave PAW DFT code. That relaxed the cell's atoms again at its volume, to 0.003 eV/Å, and found its force constants by perturbation theory, at 500 eV and Γ. They were interpolated to 4×4×4 wavevectors, with the long-ranged forces of the Born charges. A mode's diffusivity sums its couplings to the others by the heat flux, and we gave that sum's delta function a Gaussian's standard deviation of 1.5 meV, which is four spacings of the lower half of the modes. The modes have Bose–Einstein statistics, and the structure is frozen at every temperature. Anharmonicity, the long free paths of sound waves, any electrons' heat and a film's interfaces are left out.", "known_error": "It usually reads low, and it failed its check on films. For about 55 bulk oxide glasses at room temperature, it gave a median 0.8 of the measured value, and 0.65 to 1.1 for eight in ten. About a quarter of those were measured as diffusivities, which we multiplied by our own heat capacities. For 19 oxide and nitride films the median was 0.8 too, but that range was 0.5 to 1.6, and it predicted the changes between one laboratory's films no better than assuming none. In–Zn and In–Ga–Zn oxides read 0.45 to 0.75, and no oxide of Hf or Zr could be checked. Other temperatures are nearly unchecked, and the cold values can be much lower still, as Si₃N₄'s was at 100 K.", "at_300_k_w_per_m_k": 1.07, "along_x_y_and_z_at_300_k_w_per_m_k": [1.0, 1.08, 1.12], "by_temperature_w_per_m_k": {"100 K": 0.472, "150 K": 0.699, "200 K": 0.863, "250 K": 0.981, "300 K": 1.07, "400 K": 1.18, "500 K": 1.25, "600 K": 1.3}}, "dielectric_response": {"method": "Perturbation theory in r²SCAN+rVV10 by our DFT code, on a shifted 2×2×2 mesh, with the ions' part from the harmonic modes at Γ. One soft mode can dominate that part in a cell.", "known_error": "These weren't themselves checked against measurements. In 356 oxide cells both constants were a median 2% above those of a method in VASP, whose static constant erred by about 25% against measured oxides. That one was 1.6 to 1.8 times too high for five of nine films with much La or Zr, and only 0.4 to 0.6 of the four highest measured constants, those of Nb₂O₅, SrTa₂O₆, LaLuO₃ and a bismuth borate.", "electronic_dielectric_constant": 2.54, "static_dielectric_constant": 5.67, "mean_born_charges_e": {"Al": 2.7, "N": -2.01, "O": -1.72, "Si": 3.18}}, "run_times": ["r²SCAN+rVV10 relaxation, perturbation theory with a field and Allen–Feldman sums in our DFT code (102 atoms): 334 s on 16 vCPUs (AMD EPYC)."]}